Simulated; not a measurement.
{"formula": "Y2Pt4CuSb3", "space_group": "P-4m2", "property": "optical response and colour of a metal", "method": {"name": "r²SCAN", "program": "dft", "known_error": "In our tests on 21 metals, its reflectance near 633 nm missed the measured one by 4 percentage points in the median, but by 19 to 28 in copper, TiN and AuAl₂, and in an earlier test by 38 in VN."}, "notes": ["The spectrum is that of independent particles, without local fields or spin–orbit coupling. The free electrons' damping isn't calculated, but taken as 0.1 eV. The transitions between bands are smeared by 0.1 eV, and their lifetimes, which would smooth peaks and dips, are left out.", "A reflectance is a flat surface's at normal incidence, and the colour is that of its mirror reflection in daylight. They and ε are means over polarisations. The film is free-standing and has that mean ε, and the sunlight is AM1.5G. The sphere is far smaller than the wavelength, and a value for a range is a mean over photon energy.", "The lowest plasmon is taken as the first energy at which ε₁ rises through zero with an ε₂ under 2, or under 5 if that zero is sharp. The strongest peak of energy loss can lie far higher. Over 8 eV ε₁ often grazes zero, so the plasmon can be many eV wide, and another zero could have counted. Its energy hasn't been tested against measurement."], "structure": {"cell": {"a": 4.414, "c": 10.628}, "sites": [["Y", "2g", 0, 0.5, 0.2496], ["Pt", "1a", 0, 0, 0], ["Pt", "1b", 0.5, 0.5, 0], ["Pt", "2g", 0, 0.5, 0.6262], ["Cu", "1c", 0.5, 0.5, 0.5], ["Sb", "1d", 0, 0, 0.5], ["Sb", "2g", 0, 0.5, 0.8633]], "relaxed_in": "r²SCAN", "starting_structure": "a guess, made by putting other elements into a known structure and scaling its cell"}, "values": {"unscreened_plasma_energy_of_free_electrons_eV": 3.87, "least_unscreened_plasma_energy_over_polarisations_eV": 3.05, "polarisation_of_plasmon_and_onset": "across c", "lowest_plasmon_eV": 14.78, "interband_onset_eV": null, "reflectance_percent": {"450 nm": 42, "550 nm": 44, "633 nm": 43, "650 nm": 44}, "permittivity_at_633_nm": {"ε1": 2.3, "ε2": 12}, "interband_ε2": {"0.5 eV": 63, "0.75 eV": 46, "1 eV": 22, "1.25 eV": 18, "1.5 eV": 17, "2 eV": 12, "3 eV": 12, "5 eV": 7.4}, "colour_CIELAB": {"L*": 72, "a*": -1, "b*": 2, "C*": 2}, "sunlight_absorbed_by_an_opaque_piece_percent": 47, "daylight_through_a_10_nm_film_percent": 33, "width_of_hyperbolic_range_eV": 0.0, "absorption_of_a_small_sphere_in_water_um2_per_um3": {"400 to 700 nm": 17, "700 to 1350 nm": 7.9}, "mean_interband_ε2_from_800_to_2500_nm": 32}, "ground_state": {"method": "r²SCAN", "program": "dft", "energy_above_hull_meV_per_atom": 182, "magnetic_order": "none"}, "notes_on_the_results": {"notes": ["The free electrons' plasma energy is 3.87 eV (4.2 across c and 3.0 along c). The plasmon is given for light polarised across c, where the crystal conducts best. That polarisation's ε₁ first rises through zero at 1.49 eV, but with an ε₂ of 13 that is too damped to count as a plasmon. The lowest zero that is sharp, or has little loss, is the plasmon at 14.78 eV.", "Up to 8 eV, the mean ε₂ of the transitions between bands has local peaks of 69 at 0.6 eV and 7.2 at 7.5 eV. For light polarised across c, the ε₂ of the transitions between bands is already over 1 at 0.3 eV, the lowest energy that is looked at, so no onset is given. A clear window, in which it stays under 1 just above the plasmon, is looked for only where the plasmon lies under 5 eV.", "At 633 nm, by axis, ε is 4.4 + 12i across c and −1.7 + 13i along c. Depending on the polarisation, it reflects 40% across c and 50% along c, a contrast of 10 points.", "The absorption of a small sphere of it in water has no strong, clear peak between 0.5 and 5 eV, but rises to 58 μm² per μm³ by 5 eV. The sphere's plasmon needs ε₁ near −3.5 and a small ε₂.", "From 4.76 eV to 6.97 eV, ε₁ is negative for one polarisation and positive for another, and that is the widest of several such stretches. But to count as hyperbolic it has to be larger in size than ε₂ in both, and no such range is 0.05 eV wide. Within that stretch it comes nearest at 5.48 eV, where ε is 0.47 + 6.6i across c and −0.36 + 6.8i along c."]}, "run_times": {"this_property": ["r²SCAN single point with independent-particle optics (10 atoms, 294 k-points, 147-point k-mesh for the optics, 172 bands, k·p interpolation between the k-points): 1.8 min on 4 vCPUs (AMD EPYC)."]}}